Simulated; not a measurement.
{"formula": "Na14Mg2Te9", "space_group": "P-3", "property": "relaxed structure and formation energy", "method": {"name": "r²SCAN+rVV10", "program": "dft"}, "notes": ["A learned potential took the relaxation's first steps, and DFT finished it. No distortion of lower symmetry was looked for, except any that an order of spins or orbitals brings, so the crystal may be unstable against one.", "The values with spin–orbit coupling rest on a further run, with no atom moved. All the others leave it out.", "The hull is built from a list of measured and predicted phases of these elements, in the same method. Most of those were relaxed by a learned potential and then loosely by DFT, which in a few left the potential's cell as it was.", "A label such as Na1 counts that element's sites, in the structure's order.", "The formation energy is relative to bcc Na, hcp Mg and trigonal Te.", "Our list of phases has no other structure of this formula, so none was compared.", "The gap in r²SCAN+rVV10 is typically 20 to 30% too narrow, by our tests.", "With spin–orbit coupling a gap in r²SCAN+rVV10 is usually too narrow, so it needn't be nearer the real one than the gap without."], "caution": "Some of these results are doubtful; see the notes after them.", "structure": {"cell": {"a": 8.786, "c": 12.303}, "sites": [["Na", "2c", 0, 0, 0.251], ["Na", "6g", 0.0241, 0.3498, 0.0891], ["Na", "6g", 0.0538, 0.682, 0.4078], ["Mg", "2d", "1/3", "2/3", 0.7422], ["Te", "1a", 0, 0, 0], ["Te", "2d", "1/3", "2/3", 0.9715], ["Te", "6g", 0.0465, 0.6938, 0.6629]], "relaxed_in": "r²SCAN+rVV10", "before_relaxation": {"source": "a calculated one from the Alexandria database", "space_group": "P-3", "cell": {"a": 8.898, "c": 12.46}, "sites": [["Na", "2c", 0, 0, 0.2514], ["Na", "6g", 0.0239, 0.3499, 0.0895], ["Na", "6g", 0.0515, 0.6812, 0.4083], ["Mg", "2d", "1/3", "2/3", 0.7412], ["Te", "1a", 0, 0, 0], ["Te", "2d", "1/3", "2/3", 0.9702], ["Te", "6g", 0.0466, 0.6936, 0.6633]]}}, "values": {"formation_energy_eV_per_atom": -1.09, "energy_above_hull_meV_per_atom": 7, "cohesive_energy_eV_per_atom": 2.77, "band_gap_eV": 2.72, "gap_is_direct": true, "least_direct_gap_eV": 2.72, "density_g_per_cm3": 3.07, "volume_Å3_per_atom": 32.9, "magnetic_order": "none", "formation_energy_with_spin_orbit_eV_per_atom": -1.084, "band_gap_with_spin_orbit_eV": 2.49, "least_direct_gap_with_spin_orbit_eV": 2.49, "dimensions_of_bonding": 3, "is_polar": false, "nearest_neighbours_Å": {"Mg–Te": 2.82, "Na–Te": 3.08}, "neighbours": {"Na1 and Na3": "4 Te at 3.08 to 3.15 Å [NaTe₄, with angles of 95 to 132°]", "Na2": "4 Te at 3.10 to 3.17 Å [NaTe₄ tetrahedron, angles 95 to 127°]", "Mg": "4 Te at 2.82 Å [MgTe₄ tetrahedron]", "Te1": "8 Na (2 at 3.09 and 6 at 3.17 Å)", "Te2 and Te3": "1 Mg at 2.82 Å and 6 Na at 3.08 to 3.16 Å"}, "shortest_distances_of_other_pairs_Å": {"Na–Na": 3.58, "Na–Mg": 3.71}, "lowest_mixture_of_other_formulas": [{"formula": "Na6MgTe4", "space_group": "P6_3mc", "share_of_atoms": 0.88, "formation_energy_eV_per_atom": -1.097, "structure_is_by_analogy": true}, {"formula": "Na2Te", "space_group": "Fm-3m", "share_of_atoms": 0.12, "formation_energy_eV_per_atom": -1.104, "structure_is_from": "the Materials Project"}], "energy_above_that_mixture_meV_per_atom": 7}, "notes_on_the_results": {"notes": ["Through its 4 Te, Na1 shares edges with 6 Na, and corners with 10 Na (Na–Te–Na 110 to 180°) and 3 Mg. Through its 4 Te, Na2 shares edges with 4 Na and 1 Mg, and corners with 14 Na (Na–Te–Na 97 to 180°) and 1 Mg. Through its 4 Te, Na3 shares edges with 4 Na and 1 Mg, and corners with 12 Na (Na–Te–Na 90 to 170°) and 2 Mg. Through its 4 Te, Mg shares edges with 6 Na, and corners with 12 Na.", "The relaxed crystal is itself among the listed phases, one from Alexandria.", "No moments survive from a start with parallel spins.", "The band gap is direct, at Γ.", "Its band edges weren't searched for again with spin–orbit coupling, so its gap with that may be too wide."], "on_the_method": {"known_error": "On compounds with a large volume per atom in our tests, it missed measured formation enthalpies by 0.06 eV per atom and volumes by 1.7% on average. Its competing phases and elements may have used any of our builds. Put on one zero, their energies agreed within 0.13 meV per atom in nine of ten, but about one magnetic run in fifty ended in another state."}}, "run_times": {"relaxation_and_ground_state": ["The learned potential PET-MAD, first guess at the structure, which DFT may not use (25 atoms): 8 s on 4 vCPUs (AMD EPYC).", "r²SCAN+rVV10 single point, 2 runs (25 atoms): 20 s (18 k-points, spin-polarised) and 21 s (48 k-points) on 16 vCPUs (Intel Xeon).", "r²SCAN+rVV10 single point (25 atoms, 9 k-points): 15 s on 4 vCPUs (Intel Xeon).", "r²SCAN+rVV10 relaxation (25 atoms, 18 k-points, 5 steps): 30 s on 16 vCPUs (Intel Xeon).", "r²SCAN+rVV10 single point with band energies, 2 runs (25 atoms, 18 k-points): 25 s (bands at 30 k-points) and 29 s (bands at 37 k-points) on 16 vCPUs (Intel Xeon).", "r²SCAN+rVV10+SOC single point with band energies (25 atoms, 9 k-points, bands at 8 k-points): 24 s on 16 vCPUs (Intel Xeon).", "Together these used 41 vCPU-minutes."]}}